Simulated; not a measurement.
{"series": "Sb adatoms on faces of Co", "what_changes": "the face", "about": "These values are gathered from the members' own records, and the series may have further members that aren't given here. A pair of members is compared in the methods that have both. The methods disagree on it if two put it in opposite orders, each by more than any stated margin, and it's otherwise too close to tell if one is within that margin. Signs are counted likewise. A percentage is null where the mean size is within the margin. Agreement between methods doesn't show that they're right.", "quantities": [{"quantity": "barrier for hopping, in the easiest direction, in eV", "methods_and_checks": ["Plane-wave PAW in the DFT code. Sites and paths were searched on a learned potential that was corrected to each member's first method, and were converged in every semilocal one, while any hybrid's values are single points. A barrier for hopping is the highest saddle on the lowest route that was found from the adatom's lowest site to a copy of it, less that site's energy. On flat faces, mostly of metals, r²SCAN+rVV10's barriers have a median error of 26% against 87 measurements, which misses our mark of 20%."], "members": [{"member": "Co(0001)", "note": "Its own record lists a doubt.", "RPBE": 0.042, "r²SCAN+rVV10": 0.063}, {"member": "Co(10-10)", "note": "Its own record lists a doubt.", "RPBE": 0.218, "r²SCAN+rVV10": 0.079}, {"member": "fcc Co(100)", "RPBE": 0.57, "r²SCAN+rVV10": 0.636}, {"member": "fcc Co(111)", "RPBE": 0.06, "r²SCAN+rVV10": 0.117}], "agreement": {"margin": 0.02, "r²SCAN+rVV10 against RPBE": {"on_each_member's_sign": {"agree": 4, "disagree": 0}, "on_each_pair's_order": {"agree": 3, "disagree": 1, "too_close_to_tell": 2}, "mean_difference": 0.00125, "mean_absolute_difference_as_percent_of_the_mean_size": 31.8, "mean_absolute_difference_in_changes_between_members_as_percent_of_their_mean_size": 37.4}}}, {"quantity": "adsorption energy, in eV", "methods_and_checks": ["Plane-wave PAW in the DFT code. Sites and paths were searched on a learned potential that was corrected to each member's first method, and were converged in every semilocal one, while any hybrid's values are single points. An adsorption energy is from the clean slab and the free atom, and is negative where the atom binds. Against 26 measured adsorption energies of metal atoms, nearly all on metals, r²SCAN+rVV10's median error is 26% (0.53 eV; always guessing the measured median gives 15%), and it binds too strongly in 21. That misses our mark of 10%."], "members": [{"member": "Co(0001)", "note": "Its own record lists a doubt.", "RPBE": -3.262, "r²SCAN+rVV10": -3.981}, {"member": "Co(10-10)", "note": "Its own record lists a doubt.", "RPBE": -3.787, "r²SCAN+rVV10": -4.397}, {"member": "fcc Co(100)", "RPBE": -3.647, "r²SCAN+rVV10": -4.16}, {"member": "fcc Co(111)", "RPBE": -3.284, "r²SCAN+rVV10": -4.149}], "agreement": {"margin": 0.02, "r²SCAN+rVV10 against RPBE": {"on_each_member's_sign": {"agree": 4, "disagree": 0}, "on_each_pair's_order": {"agree": 5, "disagree": 0, "too_close_to_tell": 1}, "mean_difference": -0.677, "mean_absolute_difference_as_percent_of_the_mean_size": 19.4, "mean_absolute_difference_in_changes_between_members_as_percent_of_their_mean_size": 60.1}}}]}